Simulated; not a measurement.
{"material": "amorphous Nb₁O₁.₈₂N₀.₄₅ on monolayer MoSe₂", "family": "amorphous insulators on monolayer channels", "design": {"channel": "MoSe2", "host": "Nb", "guest": null, "share": 0.1, "nitrogen": 0.2}, "what": "one periodic stack of amorphous Nb₁O₁.₈₂N₀.₄₅ and monolayer MoSe₂, with two interfaces", "formula": "Mo12Nb37H8N17O71Se24", "method": "A stack is periodic, with one perfect trigonal prismatic sheet of 12 formula units between the two faces of a film of the insulator. The film was melted and quenched alone by the learned potential PET-MAD, with every mass set to 25 u, and four hydrogens on each face, which extra anions balance (two H₂O in an oxide). Restraints kept it within 21 Å, the anions apart, and each hydrogen on an anion near its face. That potential, with D3's dispersion, laid the sheet on the film and set the stack's height. Then r²SCAN+rVV10 relaxed its atoms for up to about eight steps at Γ, and r²SCAN at one other k-point lined up the sheet and the film's middle by the potentials at their atoms. The insulator's edges are medians over 6 cells of the glass alone, which PET-MAD quenched and r²SCAN relaxed. They are from PBE0 with 1/ε∞ of exact exchange, in one snapshot of PET-MAD's zero-point and 300 K vibrations. The sheet is cut from the 2H crystal, as r²SCAN+rVV10 relaxes that. Its edges are the free sheet's in HSE06, each moved as spin–orbit coupling moves r²SCAN's. The code is our DFT code, but for the crystal, the spin–orbit shifts and the glass's ε∞, which are VASP's.", "check_against_measurements": {"summary": "This method failed its check, against 20 barriers for holes by photoemission on MoS₂ and WS₂ of one or more layers. A change of insulator was 1.31 eV off (root mean square), where 0.5 was allowed and predicting no change gives 1.28. The values were 1.0 eV off, and the worst, one each of TiO₂ and ZnO, 2.5 eV. Three changes of channel on silica were 0.95 eV off, against 0.57. Six conduction edges by internal photoemission were from 0.4 eV too low to 1.4 eV too high. These figures are from before hydrogen was tethered to the anions in the melt. The channel's gap, which the barrier for electrons subtracts, is unchecked, as are the density, the permittivity and the bonds.", "properties": {}}, "caveats": ["The barriers rest on the dipoles of the film's faces, which the potential and the assumed amount of hydrogen set, and the standard errors leave that out. The potential feels no long-range field, and nothing keeps a film unpolarised. So a stack's barriers are for the film's middle, between faces whose own can differ by 2 eV. An insulator that is grown on a sheet may meet it quite differently, and its screening of the sheet's gap isn't included.", "A stack has a gap if r²SCAN gives it over 0.3 eV at its one k-point. The others are averaged in, and the mean is unsound if they are the majority.", "By our own rule, a cell is partly crystallised if its cations' strongest Bragg peak is over half a perfect crystal's. Glassy ones have 0.15 to 0.4 of it, and some lie between.", "The hybrid's gaps of these glasses can miss those of real films by about 2 eV either way. Silica's is 9.9 eV against a measured 8.9 (Afanas'ev and Stesmans, 2000).", "The quick quench leaves defects in some films, such as molecules of water, or silicon with under four anions."], "this_stack": {"electron_barrier_ev": -0.118, "hole_barrier_ev": 2.062, "r2scan_gap_at_one_k_point_ev": 0.325}, "mean_of_all_stacks": {"electron_barrier_ev": -0.264, "hole_barrier_ev": 2.208, "percent_with_a_gap": 93.75}, "partly_crystallised": false, "strongest_bragg_peak_of_the_cations": 0.257, "closest_pair_across_without_hydrogen": {"atoms": "Se–O", "angstrom": 2.98}, "hydrogens_on_no_anion": 0, "oxygens_with_two_or_more_hydrogens": 1, "quench_ps": 14.4, "structure_from_learned_potential": {"lattice_angstrom": [[11.46, 0.0, 0.0], [-5.73, 9.924, 0.0], [0.0, 0.0, 26.571]], "sites_fractional": [["Mo", 0.1797, 0.6824, 0.0568], ["Se", 0.8471, 0.3482, 0.9936], ["Se", 0.8475, 0.35, 0.1184], ["Mo", 0.3479, 0.0158, 0.0573], ["Se", 0.0152, 0.6841, 0.9938], ["Se", 0.013, 0.6823, 0.119], ["Mo", 0.1793, 0.1836, 0.0566], ["Se", 0.8471, 0.8493, 0.9938], ["Se", 0.8461, 0.8488, 0.1186], ["Mo", 0.3464, 0.5154, 0.0565], ["Se", 0.0132, 0.1824, 0.994], ["Se", 0.0129, 0.1827, 0.1188], ["Mo", 0.5136, 0.8485, 0.0563], ["Se", 0.1801, 0.5161, 0.9943], ["Se", 0.1798, 0.5156, 0.1188], ["Mo", 0.5132, 0.3484, 0.0563], ["Se", 0.1816, 0.0172, 0.9959], ["Se", 0.1793, 0.0165, 0.1185], ["Mo", 0.6804, 0.6826, 0.0558], ["Se", 0.3466, 0.3491, 0.994], ["Se", 0.3461, 0.3486, 0.1183], ["Mo", 0.8473, 0.016, 0.0563], ["Se", 0.5127, 0.6816, 0.994], ["Se", 0.5139, 0.682, 0.1185], ["Mo", 0.6807, 0.1829, 0.0564], ["Se", 0.3468, 0.8491, 0.9946], ["Se", 0.3473, 0.8484, 0.1189], ["Mo", 0.8492, 0.5165, 0.0555], ["Se", 0.5131, 0.1817, 0.9944], ["Se", 0.5145, 0.1833, 0.119], ["Mo", 0.0128, 0.8483, 0.0567], ["Se", 0.68, 0.5153, 0.9937], ["Se", 0.6831, 0.5166, 0.1167], ["Mo", 0.0134, 0.349, 0.0564], ["Se", 0.6802, 0.0156, 0.9941], ["Se", 0.6802, 0.0158, 0.1186], ["Nb", 0.7248, 0.2858, 0.4424], ["O", 0.6218, 0.1626, 0.8753], ["O", 0.5659, 0.2807, 0.4135], ["Nb", 0.5546, 0.8263, 0.6432], ["O", 0.4877, 0.0374, 0.5677], ["Nb", 0.3198, 0.082, 0.6966], ["O", 0.8444, 0.9988, 0.3408], ["O", 0.7398, 0.9327, 0.547], ["N", 0.5341, 0.4906, 0.4511], ["O", 0.2485, 0.8014, 0.3923], ["Nb", 0.0208, 0.8649, 0.4976], ["N", 0.7723, 0.2255, 0.3785], ["O", 0.4429, 0.7437, 0.5892], ["Nb", 0.0965, 0.1344, 0.4382], ["Nb", 0.357, 0.5018, 0.4443], ["O", 0.9879, 0.6138, 0.3489], ["O", 0.6317, 0.8361, 0.8896], ["O", 0.417, 0.1713, 0.4965], ["O", 0.0565, 0.3034, 0.8031], ["O", 0.6155, 0.5027, 0.3075], ["O", 0.5412, 0.4709, 0.2133], ["O", 0.438, 0.9804, 0.2872], ["O", 0.6236, 0.4499, 0.6754], ["O", 0.2091, 0.747, 0.5876], ["O", 0.9316, 0.4323, 0.5493], ["O", 0.9817, 0.7005, 0.6557], ["O", 0.34, 0.2578, 0.6538], ["N", 0.5064, 0.2909, 0.7956], ["Nb", 0.3002, 0.0146, 0.2714], ["O", 0.3375, 0.4633, 0.8123], ["O", 0.7347, 0.5456, 0.3859], ["O", 0.0072, 0.9967, 0.2497], ["Nb", 0.1207, 0.9674, 0.821], ["O", 0.7853, 0.748, 0.4985], ["Nb", 0.0903, 0.8131, 0.6054], ["O", 0.2526, 0.2862, 0.4581], ["Nb", 0.1897, 0.4912, 0.7776], ["O", 0.559, 0.9334, 0.3662], ["O", 0.191, 0.0311, 0.7451], ["O", 0.0312, 0.4984, 0.766], ["O", 0.3579, 0.1873, 0.2352], ["N", 0.962, 0.8737, 0.5785], ["Nb", 0.2784, 0.8327, 0.7741], ["O", 0.8537, 0.6419, 0.2446], ["O", 0.7347, 0.1786, 0.4901], ["O", 0.7909, 0.2472, 0.6194], ["O", 0.9111, 0.4385, 0.4287], ["O", 0.227, 0.1669, 0.8401], ["O", 0.0405, 0.3731, 0.319], ["Nb", 0.2705, 0.6442, 0.5486], ["Nb", 0.5918, 0.9896, 0.7369], ["O", 0.2774, 0.6737, 0.8009], ["O", 0.7075, 0.9527, 0.4465], ["Nb", 0.7785, 0.7964, 0.5728], ["N", 0.1146, 0.1685, 0.3565], ["O", 0.071, 0.9146, 0.8874], ["O", 0.2003, 0.9005, 0.2257], ["O", 0.4479, 0.2612, 0.3255], ["O", 0.8198, 0.1041, 0.8565], ["O", 0.5068, 0.7951, 0.7104], ["N", 0.1968, 0.9282, 0.5209], ["N", 0.9104, 0.7908, 0.3394], ["Nb", 0.5321, 0.448, 0.6185], ["N", 0.9922, 0.029, 0.497], ["Nb", 0.2514, 0.3572, 0.671], ["O", 0.3214, 0.9993, 0.8251], ["Nb", 0.609, 0.1842, 0.6109], ["Nb", 0.6339, 0.3393, 0.7323], ["O", 0.9741, 0.9955, 0.8041], ["O", 0.9905, 0.4628, 0.6603], ["N", 0.1683, 0.9586, 0.3275], ["O", 0.6032, 0.0056, 0.6523], ["O", 0.2932, 0.384, 0.2779], ["O", 0.8116, 0.4946, 0.7372], ["O", 0.2177, 0.971, 0.6397], ["Nb", 0.7332, 0.594, 0.4569], ["Nb", 0.8492, 0.0734, 0.5023], ["O", 0.0846, 0.2782, 0.6408], ["N", 0.6447, 0.184, 0.7577], ["O", 0.9814, 0.6921, 0.5392], ["N", 0.4367, 0.271, 0.7444], ["N", 0.0945, 0.9572, 0.4246], ["N", 0.5918, 0.3224, 0.5768], ["O", 0.4134, 0.3868, 0.554], ["Nb", 0.9127, 0.1225, 0.8017], ["N", 0.3954, 0.9793, 0.723], ["N", 0.73, 0.4467, 0.4882], ["O", 0.4142, 0.5098, 0.6439], ["O", 0.4264, 0.6796, 0.4171], ["O", 0.1884, 0.438, 0.4031], ["Nb", 0.0024, 0.9813, 0.3198], ["Nb", 0.5395, 0.4046, 0.3747], ["O", 0.359, 0.5576, 0.5076], ["Nb", 0.1919, 0.3509, 0.3429], ["Nb", 0.5179, 0.112, 0.8169], ["O", 0.9453, 0.2097, 0.5502], ["O", 0.2135, 0.2769, 0.7367], ["O", 0.1693, 0.487, 0.584], ["Nb", 0.5147, 0.3479, 0.5127], ["O", 0.7839, 0.051, 0.7481], ["O", 0.7126, 0.8186, 0.6377], ["O", 0.103, 0.803, 0.7994], ["Nb", 0.9772, 0.5547, 0.4959], ["Nb", 0.9198, 0.4094, 0.3533], ["O", 0.3876, 0.433, 0.3695], ["N", 0.1523, 0.6055, 0.4906], ["O", 0.5391, 0.1999, 0.672], ["Nb", 0.4169, 0.8435, 0.4181], ["Nb", 0.9816, 0.3452, 0.5996], ["O", 0.8036, 0.416, 0.3078], ["Nb", 0.8237, 0.6061, 0.3139], ["Nb", 0.7464, 0.0414, 0.3859], ["Nb", 0.4374, 0.3561, 0.2662], ["N", 0.5014, 0.9344, 0.7986], ["Nb", 0.3239, 0.3017, 0.7948], ["Nb", 0.0854, 0.8185, 0.3807], ["O", 0.385, 0.8199, 0.4934], ["O", 0.6645, 0.6014, 0.5847], ["O", 0.939, 0.1585, 0.4314], ["Nb", 0.3815, 0.9864, 0.5095], ["Nb", 0.9912, 0.5745, 0.7082], ["O", 0.9566, 0.7024, 0.4451], ["O", 0.4691, 0.0213, 0.4426], ["O", 0.2431, 0.5041, 0.7124], ["O", 0.1731, 0.7281, 0.7185], ["H", 0.6361, 0.5374, 0.215], ["H", 0.0461, 0.9643, 0.2246], ["H", 0.901, 0.6588, 0.2129], ["H", 0.4927, 0.9711, 0.3135], ["H", 0.702, 0.1512, 0.8771], ["H", 0.6982, 0.9267, 0.8796], ["H", 0.095, 0.9592, 0.9198], ["H", 0.5617, 0.8083, 0.8648]]}, "structure_after_r2scan": {"lattice_angstrom": [[11.46, 0.0, 0.0], [-5.73, 9.924, 0.0], [0.0, 0.0, 26.571]], "sites_fractional": [["Mo", 0.1854, 0.73, 0.0565], ["Se", 0.852, 0.3951, 0.9929], ["Se", 0.8511, 0.3962, 0.1184], ["Mo", 0.3528, 0.0625, 0.0566], ["Se", 0.0194, 0.7294, 0.9935], ["Se", 0.0167, 0.7278, 0.1184], ["Mo", 0.1846, 0.2307, 0.0568], ["Se", 0.8519, 0.8966, 0.993], ["Se", 0.8511, 0.8957, 0.1185], ["Mo", 0.3516, 0.5626, 0.0568], ["Se", 0.0187, 0.2299, 0.9936], ["Se", 0.0176, 0.2297, 0.1191], ["Mo", 0.5183, 0.8953, 0.056], ["Se", 0.1855, 0.5631, 0.994], ["Se", 0.1845, 0.5628, 0.1191], ["Mo", 0.5179, 0.3956, 0.0561], ["Se", 0.1864, 0.065, 0.9953], ["Se", 0.1846, 0.0624, 0.1189], ["Mo", 0.6848, 0.7302, 0.0554], ["Se", 0.3511, 0.3964, 0.9938], ["Se", 0.3518, 0.3958, 0.1191], ["Mo", 0.8523, 0.063, 0.0561], ["Se", 0.5161, 0.7277, 0.9936], ["Se", 0.5193, 0.7296, 0.1188], ["Mo", 0.6851, 0.2293, 0.0557], ["Se", 0.3519, 0.8961, 0.9935], ["Se", 0.3529, 0.896, 0.119], ["Mo", 0.8521, 0.5623, 0.0551], ["Se", 0.518, 0.229, 0.9935], ["Se", 0.5195, 0.2298, 0.1187], ["Mo", 0.0175, 0.8952, 0.0562], ["Se", 0.6842, 0.5624, 0.9929], ["Se", 0.687, 0.5644, 0.1168], ["Mo", 0.0181, 0.3959, 0.0562], ["Se", 0.6852, 0.0619, 0.9934], ["Se", 0.6852, 0.0628, 0.1184], ["Nb", 0.7247, 0.2823, 0.4495], ["O", 0.6218, 0.1574, 0.8764], ["O", 0.5557, 0.2758, 0.4212], ["Nb", 0.5562, 0.8161, 0.6447], ["O", 0.4922, 0.0179, 0.5691], ["Nb", 0.3101, 0.0587, 0.6971], ["O", 0.84, 0.9894, 0.3397], ["O", 0.7486, 0.9298, 0.5468], ["N", 0.5364, 0.4902, 0.4499], ["O", 0.2471, 0.7886, 0.3938], ["Nb", 0.0252, 0.8579, 0.4976], ["N", 0.7698, 0.2144, 0.3806], ["O", 0.4416, 0.7282, 0.5917], ["Nb", 0.1058, 0.122, 0.4377], ["Nb", 0.357, 0.4859, 0.4454], ["O", 0.9867, 0.6074, 0.3486], ["O", 0.6252, 0.8309, 0.8877], ["O", 0.4112, 0.1469, 0.5001], ["O", 0.0573, 0.2922, 0.8033], ["O", 0.6145, 0.4915, 0.3081], ["O", 0.5489, 0.4351, 0.2132], ["O", 0.4168, 0.9405, 0.2801], ["O", 0.6148, 0.4257, 0.6715], ["O", 0.2072, 0.7315, 0.5861], ["O", 0.9333, 0.4264, 0.5517], ["O", 0.9743, 0.6805, 0.6536], ["O", 0.3091, 0.2162, 0.6568], ["N", 0.5011, 0.2745, 0.7936], ["Nb", 0.2805, 0.9823, 0.2675], ["O", 0.3417, 0.4595, 0.8114], ["O", 0.7344, 0.5299, 0.3876], ["O", 0.0049, 0.9983, 0.2506], ["Nb", 0.1199, 0.9552, 0.8239], ["O", 0.7935, 0.7496, 0.4981], ["Nb", 0.0865, 0.794, 0.6047], ["O", 0.2698, 0.2722, 0.457], ["Nb", 0.1935, 0.4761, 0.7739], ["O", 0.5566, 0.9212, 0.3667], ["O", 0.1818, 0.0056, 0.7458], ["O", 0.032, 0.482, 0.7628], ["O", 0.3492, 0.1613, 0.2376], ["N", 0.9683, 0.869, 0.5786], ["Nb", 0.2748, 0.822, 0.7751], ["O", 0.8506, 0.6311, 0.2456], ["O", 0.7452, 0.1728, 0.4927], ["O", 0.7888, 0.2324, 0.6192], ["O", 0.9123, 0.4327, 0.4285], ["O", 0.2274, 0.1576, 0.8391], ["O", 0.0375, 0.3588, 0.3208], ["Nb", 0.2711, 0.6289, 0.5486], ["Nb", 0.593, 0.9774, 0.7385], ["O", 0.2759, 0.6615, 0.796], ["O", 0.7031, 0.9447, 0.4479], ["Nb", 0.7851, 0.7937, 0.573], ["N", 0.1131, 0.1519, 0.3555], ["O", 0.082, 0.9135, 0.8919], ["O", 0.1756, 0.8718, 0.2219], ["O", 0.4514, 0.2492, 0.3272], ["O", 0.8197, 0.0993, 0.8576], ["O", 0.514, 0.7826, 0.7121], ["N", 0.1967, 0.9106, 0.5219], ["N", 0.9028, 0.7802, 0.3413], ["Nb", 0.5436, 0.4397, 0.6101], ["N", 0.0041, 0.0267, 0.4973], ["Nb", 0.2481, 0.337, 0.6693], ["O", 0.3211, 0.9905, 0.8245], ["Nb", 0.6051, 0.1724, 0.61], ["Nb", 0.6253, 0.322, 0.7299], ["O", 0.9735, 0.9845, 0.8081], ["O", 0.9893, 0.4503, 0.6598], ["N", 0.159, 0.9373, 0.3258], ["O", 0.6053, 0.9945, 0.6562], ["O", 0.2957, 0.3668, 0.2779], ["O", 0.804, 0.4762, 0.7355], ["O", 0.2146, 0.9468, 0.64], ["Nb", 0.7383, 0.5927, 0.4574], ["Nb", 0.8559, 0.0687, 0.5007], ["O", 0.0772, 0.2627, 0.6413], ["N", 0.6394, 0.1696, 0.7565], ["O", 0.9789, 0.6824, 0.5377], ["N", 0.4271, 0.2483, 0.7447], ["N", 0.109, 0.9534, 0.425], ["N", 0.5934, 0.3078, 0.5746], ["O", 0.424, 0.3743, 0.5505], ["Nb", 0.9137, 0.1127, 0.8038], ["N", 0.3895, 0.9562, 0.723], ["N", 0.7318, 0.4413, 0.4887], ["O", 0.4106, 0.4785, 0.6401], ["O", 0.4201, 0.663, 0.4161], ["O", 0.185, 0.4129, 0.4044], ["Nb", 0.9935, 0.9698, 0.3199], ["Nb", 0.5386, 0.3949, 0.3755], ["O", 0.3633, 0.5471, 0.5083], ["Nb", 0.1898, 0.3365, 0.3419], ["Nb", 0.5176, 0.1001, 0.8182], ["O", 0.9509, 0.2045, 0.5481], ["O", 0.2129, 0.273, 0.7388], ["O", 0.1688, 0.4719, 0.5834], ["Nb", 0.5147, 0.3331, 0.5012], ["O", 0.783, 0.0396, 0.7507], ["O", 0.7148, 0.8101, 0.6376], ["O", 0.0995, 0.7891, 0.8056], ["Nb", 0.9732, 0.5416, 0.4955], ["Nb", 0.9119, 0.3912, 0.3548], ["O", 0.3881, 0.4229, 0.369], ["N", 0.1481, 0.5877, 0.4917], ["O", 0.5269, 0.1783, 0.6709], ["Nb", 0.4178, 0.8289, 0.4192], ["Nb", 0.9777, 0.3321, 0.6007], ["O", 0.8006, 0.4063, 0.3091], ["Nb", 0.8215, 0.596, 0.3157], ["Nb", 0.7431, 0.032, 0.3866], ["Nb", 0.4372, 0.3337, 0.2666], ["N", 0.503, 0.9257, 0.801], ["Nb", 0.3268, 0.2954, 0.7956], ["Nb", 0.0882, 0.8059, 0.3807], ["O", 0.3857, 0.8022, 0.4933], ["O", 0.6794, 0.5993, 0.5825], ["O", 0.9391, 0.1393, 0.4303], ["Nb", 0.3836, 0.9711, 0.5113], ["Nb", 0.9844, 0.5588, 0.7085], ["O", 0.9588, 0.6992, 0.4437], ["O", 0.4716, 0.0066, 0.4443], ["O", 0.245, 0.4941, 0.7084], ["O", 0.1579, 0.7195, 0.7211], ["H", 0.6449, 0.4993, 0.2134], ["H", 0.0199, 0.9608, 0.2203], ["H", 0.9278, 0.6837, 0.2241], ["H", 0.475, 0.95, 0.3084], ["H", 0.703, 0.1475, 0.878], ["H", 0.6881, 0.9253, 0.8807], ["H", 0.09, 0.9672, 0.9213], ["H", 0.5553, 0.8059, 0.8628]]}, "definitions": "The barrier for holes is the channel's valence edge less the insulator's, and that for electrons is the insulator's conduction edge less the channel's. By our own rule, the glass's valence edge passes over one filled level for every 20 anions, which in oxides usually puts it 0.2 to 0.7 eV under the highest, and with nitrogen can put it further. Its conduction edge passes over up to as many empty levels that are spread over fewer than ten atoms.", "run_times": ["r²SCAN and HSE06 on the channel in our DFT code, 2 runs (3 to 12 atoms): 10 to 58 s each on 16 vCPUs (AMD EPYC).", "melt, quench and vibrations of the glass with PET-MAD, 6 runs (101 atoms): 862 to 1,415 s each on 4 vCPUs (AMD EPYC, Intel Xeon).", "r²SCAN relaxation of the glass in our DFT code, 6 runs (101 atoms): 266 to 658 s each on 16 vCPUs (AMD EPYC).", "levels of the glass in our DFT code, once with HSE06 and twice with dielectric-dependent PBE0, 6 runs (101 atoms): 251 to 495 s each on 16 vCPUs (AMD EPYC, Intel Xeon).", "melt and quench of the film with PET-MAD, 16 runs (133 atoms): 826 to 2,323 s each on 4 vCPUs (AMD EPYC, Intel Xeon).", "relaxation of the sheet on the film with PET-MAD and D3, 16 runs (169 atoms): 277 to 820 s each on 4 vCPUs (AMD EPYC, Intel Xeon).", "r²SCAN+rVV10 relaxation of the stack in our DFT code, 16 runs (169 atoms): 82 to 220 s each on 16 vCPUs (AMD EPYC)."]}